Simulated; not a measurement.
{"formula": "InCl3", "space_group": "R-3", "property": "refractive index and optical absorption", "method": {"name": "r²SCAN+rVV10 by independent particles, moved to HSE06's gap, without excitons, local fields, phonons or spin–orbit coupling", "program": "dft", "known_error": "In our tests on 54 crystals with direct gaps over 1.2 eV, it missed the refractive index measured below the gap by 3% on average, while Abbe numbers were about a quarter too high, and absorption near the edge was often only half the measured."}, "notes": ["Local fields would lower the index and the absorption most for light polarised perpendicular to its layers. In our tests on four layered semiconductors, that index less the one within the layers was 0.2 to 0.6 too high, so a large birefringence may be half the real one, and a small one many times too small or of the wrong sign.", "The onsets rest on HSE06's gap, which is too narrow in such halides, and leave out excitons, which lower a real edge and so take back part of that error. In our tests on five, that gap lay from 1.5 eV under the measured edge of absorption to 0.3 above it.", "The remaining notes are on the crystal's structure and ground state.", "The gap of a halide in r²SCAN+rVV10 is typically 25 to 35% too narrow, by our tests."], "structure": {"cell": {"a": 6.402, "c": 17.746}, "sites": [["In", "6c", 0, 0, 0.1664], ["Cl", "18f", 0.0008, 0.3511, 0.4189]], "relaxed_in": "r²SCAN+rVV10", "starting_structure": "a calculated one from the Open Quantum Materials Database"}, "values": {"refractive_index_at_long_wavelengths": 1.83, "electronic_permittivity": 3.34, "refractive_index_at_589_nm": 1.86, "refractive_index_at_589_nm_by_polarisation": {"across c": 1.87, "along c": 1.85}, "birefringence_at_long_wavelengths": 0.021, "birefringence_at_589_nm": 0.023, "abbe_number": 35, "onset_of_direct_absorption_at_1_per_μm_eV": 5.1, "onset_above_band_gap_eV": 0.06, "onset_of_direct_absorption_at_10_per_μm_eV": 5.48, "direct_absorption_at_589_nm_per_μm": 0, "efficiency_of_an_ideal_solar_cell_0.5_μm_thick_by_direct_absorption_percent": 0.0}, "ground_state": {"method": "r²SCAN+rVV10", "program": "dft", "energy_above_hull_meV_per_atom": 0, "magnetic_order": "none"}, "notes_on_the_results": {"notes": ["Every transition is moved up by 0.80 eV, which makes the least direct gap 5.05 eV, as in HSE06. That is also its band gap, to within 0.02 eV.", "The transition across r²SCAN+rVV10's least direct gap, at Γ, is allowed: its Kane energy 2|p|²/m is 1.88 eV, as a mean over polarisations (0.00 across c and 5.6 along c). Another strong transition lies only 0.14 eV higher, and isn't counted.", "Some polarisation reaches 1 per μm at 5.06 eV, and at 5.16 eV all of them do, a spread of 0.10 eV. By axis, it is first reached at 5.16 eV across c and 5.06 eV along c.", "Up to 12 eV, the mean ε₂, smoothed by 0.1 eV, has peaks of 2.3 at 6.1 eV, 2.9 at 7.3 eV and 5.3 at 9.4 eV."]}, "run_times": {"this_property": ["HSE06 single point with band energies (8 atoms, 3×3×3 k-mesh, bands at 7 k-points): 12 s on 16 vCPUs (AMD EPYC).", "r²SCAN+rVV10 single point with independent-particle optics (8 atoms, 98 k-points, 73 bands, k·p interpolation between the k-points): 33 s on 4 vCPUs (Intel Xeon).", "r²SCAN+rVV10 single point with independent-particle optics (8 atoms, 98 k-points, 1 k-point for the optics, 20 empty bands): 27 s on 4 vCPUs (Intel Xeon).", "Together these used 7.2 vCPU-minutes."]}}